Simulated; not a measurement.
{"formula": "CaIr5P2", "space_group": "Immm", "property": "orbital make-up of the electronic states", "method": {"name": "r²SCAN, with Löwdin's projections of the states", "program": "our DFT code", "known_error": "In our tests on 61 crystals, our DFT code and VASP agreed within 0.05 eV on a centre and 1 point on a share nine times in ten, but another choice of orbitals often changes a share by 10 to 60% of itself, and typically moves a centre by 0.1 eV, or by 0.3 for an early metal's d and 0.7 for a metal's p."}, "notes": ["Our DFT code projects the states on free atoms' orbitals, made orthogonal by Löwdin's method, and our own script averages over energy, so counts and shares are approximate.", "A shell's centre is the mean energy of the middle 80% of its filled states, over all its element's atoms, and its marks are the means around their 10% and 90% points. Its count includes its share of the bonds, so a formally empty shell has one too.", "Energies are from the Fermi level, and states are counted down to −12 eV, or −17 for P 3p. A shell may have gaps between its marks, so its centre is a mean and needn't be a level. Weight in a distant band can pull a mark far out, and the centre too.", "Densities of states are of both spins, and are converged to about 5%, except beside narrow peaks and in dips. Those at the Fermi level are averaged over about 0.1 eV, so beside a steep edge they take in its tail.", "The rest of the states lies in shells that aren't named, such as most elements' outer s, or in no orbital, as between the atoms. Most metals' empty p shells aren't projected on, so their neighbours' counts and shares take in part of that weight.", "The empty d shell of Ca is projected on for the shares, and not for the counts.", "The d shell of Ca is wide enough to take in part of the neighbours' states, so its weight at the Fermi level can be too high.", "These states are calculated without spin–orbit coupling, which would split Ir 5d."], "values": {"filled_shells": {"Ir 5d": {"electrons_per_atom": 8.0, "centre_eV": -3.16, "lower_mark_eV": -6.2, "upper_mark_eV": -0.8}, "P 3p": {"electrons_per_atom": 3.4, "centre_eV": -6.04, "lower_mark_eV": -8.0, "upper_mark_eV": -2.2}}, "states_at_the_fermi_level_per_eV_per_atom": 0.49, "mean_states_per_eV_per_atom_in_ranges_from_the_fermi_level": {"−1.5 to 0 eV": 0.86, "−0.3 to 0 eV": 0.74, "0 to 0.3 eV": 0.39, "0 to 1.5 eV": 0.35}, "shares_at_the_fermi_level_percent": {"Ir 5d": 76, "P 3p": 8, "Ca 3d": 4, "the rest": 13}, "states_at_the_fermi_level_per_eV_per_atom_of_its_element": {"Ca 3d": 0.14, "Ir 5d": 0.59, "P 3p": 0.16}}, "structure": {"cell": {"a": 3.915, "b": 6.809, "c": 9.3}, "sites": [["Ca", "2a", 0, 0, 0], ["Ir", "2d", 0.5, 0, 0.5], ["Ir", "8l", 0, 0.2035, 0.351], ["P", "4j", 0.5, 0, 0.2534]], "relaxed_in": "r²SCAN", "starting_structure": "a calculated one from the Alexandria database"}, "ground_state": {"method": "r²SCAN", "program": "our DFT code", "energy_above_hull_meV_per_atom": 58, "magnetic_order": "none"}, "notes_on_the_results": {"notes": ["Within 1.5 eV of the Fermi level the density of states, per eV and atom and averaged over about 0.1 eV, is highest (1.12) at −1.10 eV. Within 1.5 eV of the Fermi level it is lowest (0.26) at +0.90 eV."]}, "run_times": {"this_property": ["Our DFT code, r²SCAN single point with density of states, 2 runs (8 atoms, 11×11×11 k-mesh, 19×19×19 k-mesh for the density of states): 43 to 45 s each on 16 vCPUs (AMD EPYC).", "Of these, the runs added for the analysis of the shells (methods run: r²SCAN) used 11 vCPU-minutes.", "Of these, the runs added for the analysis of the Fermi level (methods run: r²SCAN) used 12 vCPU-minutes.", "A calculation may also rest on runs that weren't added for it."]}}